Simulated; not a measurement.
{"material": "amorphous SiO₂/largely crystalline HfO₂ with an oxide layer of 50% Ce and 50% Sr", "family": "dipole layers between amorphous silica and largely crystalline hafnia", "design": {"dopant": "Sr", "codopant": "Ce", "share": 50}, "added_cations_1e14_per_cm2": {"Ce": 3.63, "Sr": 3.63}, "method": "Learned potentials made this structure. NEP89 quenched the two films, and PET-MAD relaxed them, and then, with every mass set to 25 u, melted the middle of the stack at 5000 K, held it at 3200 K for 4.5 ps, cooled it to 1400 K in 9 ps and then to 100 K, and relaxed it. r²SCAN at 500 eV (PAW, Γ point, dipole correction) then relaxed it for up to 12 steps, towards 0.12 eV/Å. Atoms tagged 0 stayed where the potentials put them, and those tagged 2 moved as one body. The undoped stacks' and crystalline oxides' values were calculated beforehand in the DFT code, with the same PAW files. A threshold shift is the vacuum step of a blank, which is the same stack with a layer of HfO₂, less this stack's.", "check_against_measurements": "This method missed its check: for six elements, differences between mean shifts were 0.32 V off, where 0.25 was allowed and predicting no change gives 0.44. That supports a large change's direction, and not its size. The other quantities are unchecked. No measured shift was compared for Ce. Measured with Sr alone, in other stacks: the most negative of five caps of unknown dose (Kirsch et al., Applied Physics Letters, 2008), whose shifts were 0.25 to 0.6 V in size (Sivasubramani et al., VLSI Symposium 2007).", "limits": "There is no silicon channel, gate metal or fixed charge, and the layer was put at the interface by hand. The potentials have no explicit long-range electrostatics. PET-MAD's energies favour large dipoles more than r²SCAN's do, so it probably exaggerates differences between layers. The slab's free faces can set its gap. The melt's height is fixed by an assumed volume for each oxide, which the added thickness mostly repeats.", "note": "This is one small glass. Its step scatters from glass to glass by 0.6 to 1.2 V, depending on the layer, so only the mean of many is a prediction. A state's shares are as the DFT code divides it among the atoms, and another division would give other shares.", "zero_of_the_shifts": "The blank only adds HfO₂ to HfO₂, which should shift nothing, yet its vacuum step lies 0.26 ± 0.05 V from that of the stack with no layer, for an unknown cause. So the zero of these shifts is unsure by about that much, and those from the blank were mostly more negative than the measured ones.", "threshold_shift_of_all_cells_V": {"mean": -0.709, "standard_error": 0.071, "cells": 123, "mean_from_the_stack_with_no_layer": -0.44}, "r2SCAN": {"vacuum_step_hafnia_less_silica_eV": -0.77, "slab_gap_eV": 1.242, "highest_filled_state_shares": {"O": 0.95, "Si": 0.0, "Hf": 0.04, "Ce": 0.0, "Sr": 0.0}, "lowest_empty_state_shares": {"O": 0.04, "Si": 0.0, "Hf": 0.0, "Ce": 0.96, "Sr": 0.0}, "threshold_shift_V": -0.375, "largest_force_left_eV_per_angstrom": 0.251, "dopants": {"Ce": {"effective_coordination_number": 4.92, "oxygen_bond_angstrom": 2.219, "share_of_its_oxygens_on_Si": 0.32, "share_of_its_oxygens_on_Hf": 0.68}, "Sr": {"effective_coordination_number": 6.2, "oxygen_bond_angstrom": 2.572, "share_of_its_oxygens_on_Si": 0.58, "share_of_its_oxygens_on_Hf": 0.58}}, "Si_O_Si_bridges": 43, "oxygens_on_one_Si": 11, "O_O_bonds": 0}, "structure_from_the_learned_potentials": {"cell_angstrom": [10.5, 10.5, 29.0], "elements": "O O O O O O O O O Si O O Si Si O Si Si Si O O O O O O O Si O O O O O Si O O O O O O O O O O Si Si Si O Si O O O Si O O O Si Si O O Si Si Si O Si O Si Si O O Si O Si Si O Hf O O Hf Hf Hf O O Hf Hf O O O O Hf O O O O Hf Hf Hf Hf Hf O O O O Hf Hf O O O Hf O Hf O O O Hf Hf O O Hf O O Hf O Hf O O O Hf Hf O O O O O O Hf O O O O O O O O O O O O O O O O Ce O Sr Sr Ce Sr O O Ce Ce O O O Sr", "tags": "01101110110101000101001000100111001000011100110111111101000100000100111121112212122111121122111111222112222212221121222222121221111122122212111111111111111111111111", "positions_angstrom": [[2.528, 2.356, 7.644], [2.978, 8.491, 10.728], [8.98, 0.105, 10.46], [9.384, 2.866, 5.371], [6.122, 4.73, 17.358], [9.351, 2.427, 11.522], [1.545, 10.472, 17.314], [5.701, 1.542, 8.029], [1.075, 3.502, 12.238], [1.81, 8.075, 9.75], [9.777, 0.232, 5.641], [1.086, 6.837, 10.539], [1.121, 2.605, 8.418], [8.199, 1.441, 10.91], [4.651, 5.591, 5.102], [5.046, 5.304, 8.256], [5.757, 1.38, 6.417], [9.777, 9.455, 9.645], [10.267, 6.33, 7.457], [7.06, 1.198, 12.05], [6.161, 8.542, 7.759], [0.676, 4.146, 8.261], [7.063, 7.253, 10.148], [8.3, 8.687, 6.089], [2.06, 7.514, 8.242], [2.782, 2.344, 6.025], [3.566, 8.315, 13.121], [6.246, 7.569, 5.316], [6.214, 5.723, 7.224], [9.377, 8.022, 10.254], [0.898, 9.434, 9.748], [9.974, 6.568, 10.716], [2.756, 3.814, 5.338], [6.211, 10.37, 5.942], [7.476, 2.266, 9.725], [10.495, 1.789, 7.577], [9.468, 9.701, 8.095], [2.093, 6.323, 5.932], [4.251, 1.66, 5.803], [5.224, 9.13, 10.103], [1.07, 2.103, 9.968], [4.75, 10.29, 12.212], [6.706, 8.83, 6.262], [8.045, 3.649, 5.958], [4.344, 8.816, 11.561], [3.907, 5.116, 12.096], [3.29, 5.213, 5.92], [9.763, 6.236, 12.251], [6.911, 10.051, 14.633], [4.799, 6.659, 9.098], [0.501, 2.211, 11.503], [5.547, 4.018, 9.096], [5.348, 7.515, 11.896], [8.458, 8.057, 15.429], [1.117, 7.121, 6.971], [5.408, 1.269, 12.006], [1.428, 1.684, 5.377], [7.371, 4.934, 5.129], [9.78, 4.975, 8.223], [0.598, 0.66, 14.051], [6.162, 5.963, 5.619], [6.855, 2.518, 5.981], [9.676, 9.382, 6.525], [8.59, 4.231, 7.398], [10.389, 1.69, 5.945], [5.841, 7.927, 9.242], [3.717, 4.89, 7.45], [0.492, 8.458, 6.279], [6.951, 7.095, 11.781], [9.391, 5.388, 9.737], [5.903, 2.463, 9.328], [7.315, 8.476, 14.337], [3.502, 9.096, 23.899], [5.373, 3.469, 15.929], [5.932, 7.619, 14.713], [3.197, 5.524, 20.271], [1.753, 2.696, 23.468], [1.754, 7.945, 23.466], [2.346, 1.885, 16.639], [7.005, 6.655, 23.835], [7.232, 8.047, 19.356], [3.502, 5.281, 22.368], [5.253, 7.944, 23.467], [1.746, 5.626, 18.136], [9.042, 0.004, 17.323], [3.849, 10.355, 20.314], [10.481, 4.901, 16.27], [0.006, 0.031, 22.368], [2.039, 0.916, 14.773], [9.076, 3.026, 19.042], [0.001, 3.846, 23.892], [5.252, 9.411, 22.079], [10.448, 4.4, 18.211], [5.291, 8.655, 19.626], [4.271, 5.06, 18.693], [1.581, 6.818, 19.749], [1.901, 5.325, 16.034], [7.158, 5.287, 20.268], [0.004, 6.657, 23.835], [3.504, 1.406, 23.841], [1.754, 4.16, 22.077], [7.25, 3.912, 18.826], [2.029, 10.468, 19.272], [8.755, 9.415, 22.075], [1.755, 1.433, 21.887], [8.756, 6.686, 21.88], [8.753, 2.694, 23.461], [0.004, 9.098, 23.892], [5.142, 1.278, 19.337], [7.0, 3.844, 23.888], [5.25, 1.432, 21.881], [7.004, 1.405, 23.832], [8.682, 6.756, 19.776], [4.585, 6.44, 13.488], [5.253, 6.683, 21.883], [6.79, 0.124, 20.249], [5.251, 2.694, 23.462], [8.752, 4.163, 22.073], [8.759, 1.435, 21.879], [0.002, 5.28, 22.366], [1.756, 6.682, 21.883], [7.003, 0.028, 22.366], [5.241, 3.405, 19.423], [3.503, 3.847, 23.894], [2.682, 5.932, 14.251], [7.002, 5.28, 22.366], [3.503, 0.029, 22.372], [7.249, 2.958, 15.32], [10.272, 7.726, 18.893], [6.9, 5.699, 12.556], [0.986, 2.811, 17.752], [5.26, 9.937, 18.215], [1.756, 9.409, 22.075], [8.754, 7.947, 23.463], [3.239, 1.532, 18.57], [3.503, 6.655, 23.838], [0.003, 1.405, 23.838], [5.251, 4.161, 22.072], [4.854, 6.983, 18.555], [7.004, 9.096, 23.892], [9.876, 1.651, 14.53], [10.463, 5.455, 20.181], [4.766, 2.065, 13.237], [2.463, 8.506, 19.266], [3.6, 4.357, 16.968], [0.811, 0.87, 12.405], [5.007, 1.923, 10.571], [0.164, 0.13, 20.116], [1.252, 7.402, 15.883], [4.361, 1.78, 16.133], [8.713, 0.832, 19.382], [7.668, 8.24, 12.748], [4.316, 10.219, 14.674], [6.804, 7.032, 16.978], [10.497, 8.762, 16.628], [8.818, 4.322, 13.37], [4.953, 4.677, 14.512], [2.098, 3.464, 15.166], [3.079, 3.678, 13.217], [8.094, 1.079, 15.679], [6.873, 1.874, 18.199], [8.562, 5.491, 18.164], [0.17, 9.642, 14.439], [1.188, 7.684, 13.235]]}, "structure_after_r2SCAN": {"cell_angstrom": [10.5, 10.5, 29.0], "elements": "O O O O O O O O O Si O O Si Si O Si Si Si O O O O O O O Si O O O O O Si O O O O O O O O O O Si Si Si O Si O O O Si O O O Si Si O O Si Si Si O Si O Si Si O O Si O Si Si O Hf O O Hf Hf Hf O O Hf Hf O O O O Hf O O O O Hf Hf Hf Hf Hf O O O O Hf Hf O O O Hf O Hf O O O Hf Hf O O Hf O O Hf O Hf O O O Hf Hf O O O O O O Hf O O O O O O O O O O O O O O O O Ce O Sr Sr Ce Sr O O Ce Ce O O O Sr", "tags": "01101110110101000101001000100111001000011100110111111101000100000100111121112212122111121122111111222112222212221121222222121221111122122212111111111111111111111111", "positions_angstrom": [[2.528, 2.356, 7.644], [2.964, 8.484, 10.754], [8.998, 0.061, 10.448], [9.384, 2.866, 5.371], [6.148, 4.307, 16.845], [9.356, 2.364, 11.519], [1.574, 10.185, 16.974], [5.701, 1.542, 8.029], [1.022, 3.55, 12.146], [1.822, 8.067, 9.741], [9.777, 0.232, 5.641], [1.119, 6.784, 10.486], [1.121, 2.605, 8.418], [8.211, 1.385, 10.895], [4.651, 5.591, 5.102], [5.046, 5.304, 8.256], [5.757, 1.38, 6.417], [9.79, 9.42, 9.631], [10.267, 6.33, 7.457], [7.105, 1.062, 12.04], [6.161, 8.542, 7.759], [0.676, 4.146, 8.261], [7.089, 7.315, 10.032], [8.3, 8.687, 6.089], [2.06, 7.514, 8.242], [2.782, 2.344, 6.025], [3.632, 8.246, 13.075], [6.246, 7.569, 5.316], [6.214, 5.723, 7.224], [9.414, 7.975, 10.216], [0.907, 9.419, 9.746], [10.005, 6.529, 10.687], [2.756, 3.814, 5.338], [6.211, 10.37, 5.942], [7.466, 2.226, 9.739], [10.495, 1.789, 7.577], [9.468, 9.701, 8.095], [2.093, 6.323, 5.932], [4.251, 1.66, 5.803], [5.166, 9.2, 10.042], [1.097, 2.092, 9.949], [4.694, 10.339, 12.262], [6.706, 8.83, 6.262], [8.045, 3.649, 5.958], [4.352, 8.875, 11.539], [4.128, 5.143, 11.729], [3.29, 5.213, 5.92], [9.815, 6.225, 12.222], [7.077, 9.969, 14.534], [4.786, 6.667, 9.093], [0.499, 2.207, 11.463], [5.537, 4.003, 9.093], [5.448, 7.653, 11.805], [8.544, 7.808, 15.201], [1.117, 7.121, 6.971], [5.479, 1.249, 12.088], [1.428, 1.684, 5.377], [7.371, 4.934, 5.129], [9.78, 4.975, 8.223], [0.773, 0.519, 13.898], [6.162, 5.963, 5.619], [6.855, 2.518, 5.981], [9.676, 9.382, 6.525], [8.59, 4.231, 7.398], [10.389, 1.69, 5.945], [5.802, 7.961, 9.223], [3.717, 4.89, 7.45], [0.492, 8.458, 6.279], [7.019, 7.158, 11.659], [9.381, 5.356, 9.736], [5.896, 2.452, 9.35], [7.44, 8.409, 14.169], [3.468, 8.728, 23.363], [5.384, 3.132, 15.33], [5.995, 7.637, 14.493], [3.156, 5.115, 19.71], [1.718, 2.327, 22.932], [1.719, 7.576, 22.93], [2.444, 1.678, 16.334], [6.97, 6.287, 23.299], [7.216, 7.701, 18.857], [3.468, 4.912, 21.832], [5.219, 7.576, 22.931], [1.578, 5.36, 17.588], [9.154, -0.315, 16.951], [3.922, 9.977, 19.704], [10.528, 4.573, 15.614], [-0.028, -0.337, 21.832], [2.25, 0.574, 14.579], [9.124, 2.661, 18.504], [-0.034, 3.478, 23.356], [5.217, 9.043, 21.543], [10.409, 4.124, 17.659], [5.27, 8.329, 19.093], [4.428, 4.643, 18.311], [1.571, 6.455, 19.248], [1.955, 5.029, 15.578], [7.106, 4.922, 19.696], [-0.031, 6.288, 23.299], [3.47, 1.038, 23.305], [1.719, 3.792, 21.541], [7.3, 3.511, 18.288], [2.009, 10.15, 18.91], [8.721, 9.047, 21.539], [1.721, 1.065, 21.351], [8.722, 6.318, 21.344], [8.718, 2.325, 22.925], [-0.03, 8.73, 23.356], [5.101, 0.882, 18.414], [6.966, 3.476, 23.352], [5.215, 1.064, 21.345], [6.97, 1.037, 23.296], [8.652, 6.407, 19.271], [4.699, 6.388, 13.235], [5.218, 6.315, 21.347], [6.692, -0.23, 19.632], [5.217, 2.326, 22.926], [8.718, 3.795, 21.537], [8.724, 1.067, 21.343], [-0.032, 4.912, 21.83], [1.721, 6.314, 21.347], [6.969, -0.34, 21.83], [5.39, 2.909, 18.896], [3.469, 3.479, 23.358], [2.695, 5.708, 13.79], [6.968, 4.912, 21.83], [3.469, -0.339, 21.836], [7.347, 2.804, 14.914], [10.227, 7.414, 18.444], [6.889, 5.781, 12.46], [0.943, 2.552, 17.175], [5.206, 9.449, 17.494], [1.722, 9.04, 21.539], [8.72, 7.578, 22.927], [3.109, 1.299, 18.274], [3.468, 6.287, 23.302], [-0.031, 1.037, 23.302], [5.216, 3.793, 21.536], [4.867, 6.606, 18.096], [6.969, 8.728, 23.356], [10.181, 1.614, 14.464], [10.423, 5.101, 19.646], [5.019, 2.14, 13.364], [2.395, 8.164, 18.78], [3.566, 3.993, 16.68], [0.952, 0.872, 12.286], [5.032, 1.98, 10.678], [0.096, -0.268, 19.65], [1.364, 7.145, 15.509], [4.599, 1.433, 16.236], [8.671, 0.458, 18.958], [7.8, 8.281, 12.58], [4.484, 9.74, 14.902], [6.78, 6.607, 16.532], [10.576, 8.484, 16.325], [9.048, 4.309, 13.398], [4.988, 4.738, 14.326], [2.483, 3.17, 14.707], [3.189, 3.692, 12.709], [8.325, 1.006, 15.434], [7.064, 1.454, 17.55], [8.564, 5.145, 17.61], [0.155, 9.541, 14.184], [1.276, 7.616, 13.033]]}, "run_times": ["melt and quench of 2 cells with the learned potential PET-MAD, 64 runs (164 atoms): 2,319 to 6,924 s each on 4 vCPUs (AMD EPYC, Intel Xeon).", "r²SCAN relaxation, 128 runs (164 atoms): 512 to 8,379 s each on 16 vCPUs (AMD EPYC, Intel Xeon).", "HSE06 single point, 4 runs (164 atoms): 915 to 1,430 s each on 16 vCPUs (Intel Xeon)."]}